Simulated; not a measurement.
{"step": "CHOH* → HCO* + H*", "face": "Ti₅Si₃(0001)", "about": "Part of a network of reactions for the thermal atomic layer deposition of Ti5Si3 on itself. The slab was cut from the crystal at rev-vdW-DF2's lattice (a = 7.444, c = 5.105 Å), and is 7.7 Å thick, with its lowest 53% of atoms held and Si and Ti outermost. In rev-vdW-DF2 it had the lowest surface energy of 13 endings of 3 low-index faces that aren't polar, each in its smallest cell, at chemical potentials midway between those of the film's equilibria with its two neighbouring solids. It's a magnet in rev-vdW-DF2, with up to 0.3 μB on an atom, and the learned potentials that proposed its structures take no spin. In rev-vdW-DF2's tests of this slab with Cl, CO and an adatom, a finer k-mesh than the energies' moved an energy of adsorption by up to 0.005 eV (0.2%), and more held layers by 0.08 eV (3.8%), where the percentages are of those energies' mean size. The moments lie in the slab's held underside, and the calculated crystal has none. They vary by a few μB a cell with the method and the k-mesh, at little cost in energy. r²SCAN+rVV10 would make the clean slab a stronger magnet, and 10 meV an atom lower than without spin, but that state isn't used.", "method": "Plane-wave PAW DFT in our DFT code. rev-vdW-DF2 made the structures and vibrations, from starts that learned potentials proposed, and r²SCAN+rVV10, optB88-vdW and RPBE are single points on those structures. optB88-vdW is close kin to rev-vdW-DF2, so their agreement shows little, and RPBE has no dispersion, so it binds large fragments too weakly. A star marks what is adsorbed. Each fragment is alone in its cell on a clean face, where a film that grows is crowded and rough. Energies are electronic, with no zero-point energy unless they say so. The slab is Ti54Si36, with its lowest 48 atoms held, in a cell of 1.44 nm² by 22.5 Å, with a dipole correction. Its k-mesh is 2×2 shifted for structures and 3×3 shifted for energies, which are extrapolated from a Gaussian smearing of 0.2 eV. Each energy had a search for lower electronic states. rev-vdW-DF2's also tested for a magnet, and the other methods have spin only where it found one. Wavenumbers are with the slab held still, so by the reduced mass the stretch of a bond to one of its atoms is too low, by up to about half where that atom is much the lighter. Reactants and products are each at their lowest found, and apart, from runs that aren't among those timed here. Atoms count as bonded within 1.22 times the sum of their covalent radii plus 0.1 Å, and hollows of different stacking aren't told apart.", "search": "The learned potential PET-MAD began 18 scans and 40 guesses with the bonds half made, and refined the lowest, which it also tried at 24 other places. Another learned potential climbed from 32 copies of the lowest tops. DFT tried 1 of the lowest paths, and a lower one may exist. Moves between sites and conformers are taken to be faster than the step. One calculator jumped between all these structures, which is the likely cause of any warning on its trajectory's energy.", "known_errors": ["Against 15 barriers of small molecules on Ru, Rh, Ir and NiAl, derived from measurements (three are those of functionals that match molecular beams, one of them RPBE), the mean absolute error was 0.41 eV (46% of the mean size) in rev-vdW-DF2, 0.50 (55%) in r²SCAN+rVV10, 0.35 (39%) in optB88-vdW and 0.16 (18%) in RPBE. On average rev-vdW-DF2 put the 7 from the gas 0.56 eV (77%) too low, the 5 splittings on the surface 0.29 eV (31%) too low and the 3 recombinations 0.28 eV (22%) too high. In rev-vdW-DF2, 29 differences between them of over 0.2 eV (0.87 on average) were 58% off, and 86% had the right sign. So rev-vdW-DF2 missed our pass mark (0.2 eV and 25%, with differences under 50% off and 85% right in sign). RPBE met it. Trends between faces are barely tested. No measured case had a halogen, a precursor or a large ligand, or was on Mo or a silicide.", "A random 162 steps were searched again on PET-MAD alone, about three times as hard and from another seed. In rev-vdW-DF2 its top was over 0.1 eV lower (about 14% of a typical barrier) in 24, and that much higher in 11. Only 10 of the lower ones were converged saddles that lead to the products, and those were at most 0.5 eV lower.", "As a test of the program alone, VASP made r²SCAN+rVV10 single points on the same structures for 1099 steps of smaller fragments without spin. Its barriers differed from our DFT code's by a mean 0.004 eV (0.6% of their mean size), and by at most 0.03."], "outcome": "The top is a saddle that was converged on DFT's forces, with a negative curvature along its mode. DFT relaxations from its two sides gave the structures before and after it. Those could stop at 0.05 eV/Å, so either may be a shelf and no true minimum.", "top_above_the_reactants_eV": {"rev-vdW-DF2": 0.58, "r²SCAN+rVV10": 0.68, "optB88-vdW": 0.63, "RPBE": 0.61, "range": "0.10 eV, 16% of their mean size (0.10 eV without RPBE)"}, "reaction_energy_eV": {"rev-vdW-DF2": -2.33, "r²SCAN+rVV10": -2.4, "optB88-vdW": -2.33, "RPBE": -2.03, "range": "0.37 eV, 16% of their mean size (0.07 eV without RPBE)", "signs": "agree"}, "rates": {"about": "By transition-state theory, at kT/h over the highest in free energy of the top and the two sides, with no tunnelling, diffusion or count of equivalent paths. Where two fragments meet, a constant is per site, and is to be multiplied by both coverages. The adsorbate's atoms vibrate harmonically on a rigid slab, with imaginary modes and those under 50 cm⁻¹ raised to that, which understates the entropy of what is loosely bound.", "°C": [200, 300, 400], "forward": {"rev-vdW-DF2_zero_point_change_to_the_top_eV": -0.18, "rev-vdW-DF2_prefactor_over_the_top_at_300_°C_per_s": "1.7e+13", "log10_rate_constant_per_s": {"rev-vdW-DF2": [9.0, 9.8, 10.3], "r²SCAN+rVV10": [7.8, 8.8, 9.5], "optB88-vdW": [8.4, 9.3, 9.9], "RPBE": [8.6, 9.5, 10.1], "range": [1.2, 1.0, 0.8], "range_without_RPBE": [1.2, 1.0, 0.8]}}, "backward": {"rev-vdW-DF2_zero_point_change_to_the_top_eV": -0.09, "rev-vdW-DF2_prefactor_over_the_top_at_300_°C_per_s": "3.1e+13", "log10_rate_constant_per_s": {"rev-vdW-DF2": [-16.6, -11.3, -7.5], "r²SCAN+rVV10": [-18.4, -12.8, -8.8], "optB88-vdW": [-17.1, -11.7, -7.9], "RPBE": [-13.7, -8.9, -5.5], "range": [4.7, 3.9, 3.3], "range_without_RPBE": [1.8, 1.5, 1.3]}}}, "in_rev-vdW-DF2": {"apart": {"CHOH*": "C to 3 Ti; H to 1 Ti; O to 1 Ti", "HCO*": "C to 1 Si and 2 Ti; O to 3 Ti", "H*": "H to 3 Ti"}, "along_the_path": {"before": {"eV_against_the_top_on_the_structures_mesh": -0.56, "parting_O3–H4_Å": 0.98, "bonded": "C to 3 Ti; H to 1 Ti; O to 1 Ti"}, "top": {"eV_against_the_top_on_the_structures_mesh": 0.0, "parting_O3–H4_Å": 1.26, "bonded": "C to 3 Ti; H to 1 Ti; O to 1 Ti; H to 1 Si"}, "after": {"eV_against_the_top_on_the_structures_mesh": -0.93, "parting_O3–H4_Å": 2.4, "bonded": "C to 2 Ti; H to 1 Ti; O to 1 Ti; H to 1 Si and 2 Ti"}}, "at_the_top": {"bonds_to_the_slab_Å": {"C1–Ti(s)": [2.0, 2.25, 2.43], "H2–Ti(s)": [2.01], "O3–Ti(s)": [2.36], "H4–Si(s)": [1.84]}, "own_bonds_Å": {"C1–H2": 1.15, "C1–O3": 1.34, "O3–H4": 1.26}, "bader_charge_e": -1.07, "bader_charges_e": {"C1": -0.16, "H2": -0.0, "O3": -1.04, "H4": 0.13}, "work_function_eV": {"clean": 4.54, "with_it": 4.58}, "d_band_centre_of_the_bonded_atoms_when_clean_eV": 0.95, "moment_of_the_cell_μB": {"clean": 2.07, "with_it": 2.29}, "largest_move_of_a_slab_atom_Å": 0.21, "wavenumbers_cm-1": "1285i 88 263 343 367 480 556 797 1122 1252 1337 2523", "structure_Å": "C1 0.00 0.00 1.14; H2 0.00 -0.99 1.72; O3 0.34 1.01 1.96; H4 0.04 2.01 1.27; Ti(s) -0.17 -1.45 -0.23; Ti(s) -1.71 1.12 -0.18; Ti(s) 1.45 1.17 -0.11; Si(s) -0.16 3.20 -0.12"}}, "doubts": ["Some of these results are doubtful; see the notes after them."], "notes_on_the_results": {"doubts": ["CHOH* has no spin in r²SCAN+rVV10, which would make the slab a stronger magnet. Its energy includes rev-vdW-DF2's change with spin less the clean slab's, of -0.03 eV.", "CHOH* had the program's warning on its electronic state: unconfirmed state.", "HCO* has no spin in r²SCAN+rVV10, which would make the slab a stronger magnet. Its energy includes rev-vdW-DF2's change with spin less the clean slab's, of -0.01 eV.", "HCO* had the program's warning on its electronic state: unconfirmed state.", "H* has no spin in r²SCAN+rVV10, which would make the slab a stronger magnet. Its energy includes rev-vdW-DF2's change with spin less the clean slab's, of -0.03 eV.", "H* had the program's warning on its electronic state: changed order, unconfirmed state.", "The top has no spin in r²SCAN+rVV10, which would make the slab a stronger magnet. Its energy includes rev-vdW-DF2's change with spin less the clean slab's, of -0.02 eV.", "The top had the program's warning on its electronic state: unconfirmed state."]}, "run_times": ["a search for a fragment's poses with the learned potential PET-MAD (94 atoms): 231 s on 16 vCPUs (Intel Xeon).", "a search for a step's saddles with the learned potential PET-MAD (94 atoms): 949 s on 16 vCPUs (AMD EPYC).", "rev-vdW-DF2 search for a saddle and its ends in our DFT code, with the learned potential PET-MAD choosing the steps (94 atoms): 4,002 s on 16 vCPUs (Intel Xeon).", "rev-vdW-DF2 relaxation of a slab in our DFT code (90 atoms): 360 s on 16 vCPUs (AMD EPYC).", "rev-vdW-DF2 single point on a slab in our DFT code, with a search for lower electronic states, 5 runs (90 to 94 atoms): 80 to 2,259 s each on 16 vCPUs (AMD EPYC, Intel Xeon).", "r²SCAN+rVV10 single point on a slab in our DFT code, with a search for lower electronic states, 2 runs (90 to 94 atoms): 187 to 275 s each on 16 vCPUs (AMD EPYC).", "optB88-vdW single point on a slab in our DFT code, with a search for lower electronic states, 2 runs (90 to 94 atoms): 1,603 to 1,628 s each on 16 vCPUs (AMD EPYC, Intel Xeon).", "RPBE single point on a slab in our DFT code, with a search for lower electronic states, 2 runs (90 to 94 atoms): 799 to 2,567 s each on 16 vCPUs (AMD EPYC, Intel Xeon).", "searches for saddles and their ends with a learned potential, and not DFT (94 atoms): 20 s on one shared H100.", "rev-vdW-DF2 force constants of an adsorbate by finite differences in our DFT code (94 atoms): 2,968 s on 16 vCPUs (Intel Xeon)."]}